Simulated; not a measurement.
{"formula": "Ni(BF4)2", "space_group": "C2/c", "property": "refractive index and optical absorption", "method": {"name": "r²SCAN+U+rVV10 by independent particles, moved to HSE06's gap, without excitons, local fields, phonons or spin–orbit coupling", "program": "dft", "known_error": "We have no test on magnets, and in our tests on 54 other crystals with direct gaps over 1.2 eV, it missed the refractive index measured below the gap by 3% on average."}, "notes": ["In a magnet one shift for all transitions is crude, and those within an ion's own shell, which colour many such crystals, are missing. Local fields would lower the index and the absorption most for light polarised perpendicular to its chains.", "The onsets share the error of HSE06's gap. In our tests on 44 magnetic insulators of 3d metals, HSE06 missed the measured gap, mostly an edge of absorption, by 0.7 eV on average, and was usually too wide.", "Coordinates of k are in the reciprocal axes of the conventional cell.", "The remaining notes are on the crystal's structure and ground state.", "In our tests on five chlorides and bromides, the gap in r²SCAN with a U was up to 1.5 eV too narrow. We have tested no fluoride, whose gap may be several eV too narrow.", "r²SCAN+U+rVV10 can choose the wrong magnetic order, or give one to a crystal that really has none."], "caution": "The crystal's structure or ground state is in some doubt; see the notes after the results.", "values": {"refractive_index_at_long_wavelengths": 1.39, "electronic_permittivity": 1.93, "refractive_index_at_589_nm": 1.39, "refractive_index_at_589_nm_by_polarisation": {"nearly perpendicular to the bc plane": 1.38, "along b": 1.4, "at 7° from c": 1.41}, "birefringence_at_long_wavelengths": 0.027, "birefringence_at_589_nm": 0.029, "abbe_number": 110, "onset_of_direct_absorption_at_1_per_μm_eV": 6.49, "onset_above_band_gap_eV": 0.03, "onset_of_direct_absorption_at_10_per_μm_eV": 7.3, "direct_absorption_at_589_nm_per_μm": 0, "efficiency_of_an_ideal_solar_cell_0.5_μm_thick_by_direct_absorption_percent": 0.0}, "structure": {"cell": {"a": 11.914, "b": 6.277, "c": 8.919, "beta": 130.27}, "sites": [["Ni", "4e", 0, 0.0021, 0.25], ["B", "8f", 0.0944, 0.2526, 0.543], ["F", "8f", 0.051, 0.2352, 0.1449], ["F", "8f", 0.0852, 0.2235, 0.6928], ["F", "8f", 0.1658, 0.0712, 0.5392], ["F", "8f", 0.1591, 0.4375, 0.5639]], "relaxed_in": "r²SCAN+U+rVV10 (U = 2.4 eV on Ni)", "starting_structure": "a calculated one from the Alexandria database"}, "ground_state": {"method": "r²SCAN+U+rVV10", "program": "dft", "energy_above_hull_meV_per_atom": 18, "magnetic_order": "ferromagnetic", "kind_of_order_is_decided_in_this_method": false}, "notes_on_the_results": {"notes": ["Every transition is moved up by 1.17 eV, which makes the least direct gap 6.48 eV, as in HSE06. That is also its band gap, to within 0.02 eV.", "The transition across r²SCAN+U+rVV10's least direct gap, at a point near k = (0.43, 0, −0.42), is weak: its Kane energy 2|p|²/m is 0.02 eV, as a mean over polarisations. No transition at that point up to 3.0 eV higher has a mean Kane energy of 1 eV.", "Some polarisation reaches 1 per μm at 6.48 eV, and at 7.17 eV all of them do, a spread of 0.69 eV. The first polarisation lies nearly perpendicular to the ab plane and the last at 13° from a, 87° apart. In between, the strongest absorption falls back to 0.01 per μm, at 7.07 eV.", "Up to 13 eV, the mean ε₂, smoothed, has peaks of 0.44 at 7.4 eV, 0.57 at 8.1 eV and 0.68 at 11.9 eV.", "The remaining notes are on the crystal's structure and ground state.", "The magnetic order is undecided, since the lowest states are too close to rank with confidence.", "The gap depends on the order: in r²SCAN+U+rVV10 and on the same k-points, another state, with opposed spins and no net moment, has a gap that is 0.08 eV wider."]}, "run_times": {"this_property": ["HSE06 single point with band energies (22 atoms, 3×3×3 k-mesh, bands at 7 k-points, spin-polarised): 41 s on 16 vCPUs (AMD EPYC).", "r²SCAN+U+rVV10 single point with independent-particle optics, 2 runs (22 atoms, 160 k-points, spin-polarised): 73 s (1 k-point for the optics, 49 empty bands) and 17 min (69 empty bands) on 16 vCPUs (AMD EPYC).", "Together these used 5.0 vCPU-hours."]}}